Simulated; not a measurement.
{"formula": "CaCu(CO3)2", "space_group": "P-1", "property": "magnetic ground state among collinear orders", "method": {"name": "r²SCAN+U (U = 3 eV on Cu)", "program": "dft", "known_error": "It can choose the wrong order, or give one to a crystal that really has none, and on three antiferromagnets of divalent Cu in our tests, r²SCAN with a U made the strongest coupling 1.3 to 1.9 times the measured one. Its competing phases and elements may have used one too. Put on one zero, their energies agreed within 0.13 meV per atom in nine of ten, but about one magnetic run in fifty ended in another state."}, "notes": ["The moments are spins alone, and a site's is that within a sphere whose radius is about 0.4 of its atom's shortest bond.", "A label such as O2 counts that element's sites, in the structure's order.", "In our tests on ten oxides and oxychlorides of divalent Cu, the gap in r²SCAN with a U missed measured ones by 0.4 eV on average, and was from 1.0 too narrow to 0.4 too wide.", "With a U, an order of the d orbitals can distort a crystal far more than it really does."], "caution": "Some of these results are doubtful; see the notes after them.", "structure": {"cell": {"a": 4.615, "b": 4.907, "c": 5.855, "alpha": 92.38, "beta": 109.8, "gamma": 117.13}, "sites": [["Ca", "1a", 0, 0, 0], ["Cu", "1g", 0, 0.5, 0.5], ["C", "2i", 0.4928, 0.2748, 0.7291], ["O", "2i", 0.2257, 0.3019, 0.7289], ["O", "2i", 0.2385, 0.4809, 0.2814], ["O", "2i", 0.4908, 0.0194, 0.7526]], "relaxed_in": "r²SCAN+U (U = 3 eV on Cu)", "starting_structure": "a calculated one from the Alexandria database"}, "values": {"magnetic_order": "ferromagnetic", "kind_of_order_is_decided_in_this_method": false, "net_moment_μB_per_formula_unit": 1.0, "magnetisation_T": 0.11, "site_moments_μB": {"Cu": 0.74, "O2": 0.04, "O1": 0.05}, "list_of_orders": [{"order": "parallel spins", "energy_meV_per_magnetic_atom": 0}, {"order": "spins opposed in none of the Cu–Cu pairs at 4.61 Å, none at 4.91 Å and all at 5.86 Å", "energy_meV_per_magnetic_atom": 0.0}, {"order": "spins opposed in none of the Cu–Cu pairs at 4.61 Å, all at 4.91 Å and all at 5.86 Å", "energy_meV_per_magnetic_atom": 0.1}, {"order": "spins opposed in none of the Cu–Cu pairs at 4.61 Å, all at 4.91 Å and none at 5.86 Å", "energy_meV_per_magnetic_atom": 0.1}, {"order": "spins opposed in all of the Cu–Cu pairs at 4.61 Å, all at 4.91 Å and none at 5.86 Å", "energy_meV_per_magnetic_atom": 2.3}]}, "ground_state": {"method": "r²SCAN+U", "program": "dft", "energy_above_hull_meV_per_atom": 4}, "notes_on_the_results": {"notes": ["By their coarse meshes of k-points, the list's energies can be several meV off.", "The crystal's relaxation began in space group R-3 with 10 atoms in the primitive cell, and didn't keep that symmetry.", "The magnetic order is undecided, since an opposed order that is relaxed from the starting structure is too close to parallel spins to rank. The values are for the lowest order of this shape.", "This is the lowest state found from 14 collinear starts. The list's distances and energies, per Cu, are from rougher runs with fewer k-points, on the structure relaxed from parallel spins. With the full k-points, and relaxed only where that promised a gain, the best other state lies within 0.1 meV per Cu of it. The gap depends on the order: in r²SCAN+U and on the same k-points, another state, with opposed spins and no net moment, has a gap that is 0.08 eV wider. In the rougher runs, an opposed order at +2.3 meV per Cu has a gap in r²SCAN+U that is 0.17 eV wider than parallel spins'. The list leaves out further states, from +1.1 up.", "From the starting structure, an opposed order ends in a cell of another shape, which differs from this one by a strain of up to 11%, and lies within 8 meV per Cu of the ground state. That is too close to rank with confidence.", "The electrons with a U may settle in several states, and this is the lowest that a search found in this cell. The orbitals with a U have less symmetry than the starting structure, and the atoms were free to follow. A run that starts from free atoms' orbitals, with high parallel spins, ends instead in a metal. That lies 45 meV per atom above the lowest state that a search of the orbitals finds, with both on a starting guess that a learned potential had relaxed and DFT hadn't."]}}